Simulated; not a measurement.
{"formula": "Sn3W(PO4)6", "space_group": "R3", "property": "spin–orbit splittings at the band edges", "method": {"name": "r²SCAN with spin–orbit coupling", "program": "dft", "known_error": "In our tests on 11 semiconductors with no atom heavier than tellurium, r²SCAN's split-off energies were typically 5% under the measured ones (in Carrier and Wei, arXiv:cond-mat/0403409), while its gaps are usually too narrow, and its spin splittings have had only one test against measurement (Sakano et al., arXiv:1205.3005)."}, "notes": ["The bands, and so the gap, were made self-consistent with spin–orbit coupling, with no atom moved.", "Coordinates of k are in the reciprocal axes of the conventional cell.", "The remaining notes are on the crystal's structure and ground state.", "In a wide-gap oxide of Ti, V, Nb, Ta, Mo or W, the gap in r²SCAN is typically 0 to 15% below the measured edge of absorption, by our tests.", "With spin–orbit coupling a gap in r²SCAN is usually too narrow, so it needn't be nearer the real one than the gap without."], "structure": {"cell": {"a": 8.501, "c": 22.473}, "sites": [["Sn", "3a", 0, 0, 0], ["Sn", "3a", 0, 0, 0.2136], ["Sn", "3a", 0, 0, 0.5054], ["W", "3a", 0, 0, 0.7152], ["P", "9b", 0.0466, 0.3797, 0.2737], ["P", "9b", 0.0533, 0.6702, 0.7756], ["O", "9b", 0.0072, 0.8092, 0.0507], ["O", "9b", 0.026, 0.2052, 0.9491], ["O", "9b", 0.0723, 0.2211, 0.5568], ["O", "9b", 0.0873, 0.2262, 0.2645], ["O", "9b", 0.1528, 0.4825, 0.3319], ["O", "9b", 0.1555, 0.6709, 0.4309], ["O", "9b", 0.1772, 0.7284, 0.1207], ["O", "9b", 0.1879, 0.7442, 0.8269]], "relaxed_in": "r²SCAN", "starting_structure": "a calculated one from the Alexandria database"}, "values": {"r²SCAN_gap_without_the_coupling_eV": 3.15, "r²SCAN_gap_with_the_coupling_eV": 3.02, "valence_top_at": "near k = (0, 0, 0.5)", "conduction_bottom_at": "near k = (0, 0.46, 1.17)", "valence_spin_splitting_meV": 7, "conduction_split_off_energy_eV": 0.48, "conduction_spin_splitting_meV": 10, "conduction_spin_splitting_coefficient_α_eV_Å": 0.09}, "ground_state": {"method": "r²SCAN", "program": "dft", "energy_above_hull_meV_per_atom": 5, "magnetic_order": "none"}, "notes_on_the_results": {"notes": ["Without the coupling, the conduction edge at the zone-boundary point k = (0, 0.5, 1) has three levels within 134 meV. With it, the second pair of levels there lies 77 meV higher than the first, and the third 528 meV higher. That fits one threefold level which the crystal field has split, with a split-off energy of 481 meV, though the levels' orbitals weren't examined.", "Without the coupling, the valence edge isn't a threefold level that lies clear of the other bands, so it gets no split-off energy.", "Spins at the valence edge: the band's two branches lie 6.6 meV apart. The edge lies 0.140 Å⁻¹ from Γ, where time reversal makes them meet, and 20 meV higher than the band there. That is more than the splitting, so the edge has been moved by something else, and no linear coefficient describes it. Close to Γ the band's branches part by 2αk, with α of 0.32 eV Å along [0 0 1] and next to nothing across it, which doesn't count as the edge's.", "Spins at the conduction edge: the band's two branches lie 10 meV apart. The edge lies 0.059 Å⁻¹ from the zone-boundary point k = (0, 0.5, 1), where time reversal makes them meet, and 2.2 meV lower than the band there. Near that point they part by 2αk, with a linear coefficient α of 0.09 eV Å roughly along [2 3 −2], under 0.05 roughly along [1 −3 −1], and next to nothing at right angles to both. The spins keep mostly to one axis, roughly along [1 1 0]. Their component along it makes up 97% of their squared length, with each direction of k weighted by its splitting squared. The points that are equivalent to it, or nearly, have other axes, and over them all the share is 46%. Rashba's pattern makes up 27% of the spins' squared length, with the same weights."]}, "run_times": {"this_property": ["r²SCAN+SOC single point with band energies (34 atoms, 25 k-points, with a search for the band edges over many further k-points): 1.9 min on 16 vCPUs (AMD EPYC)."]}}